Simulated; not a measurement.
{"what": "The least recoil energy that knocks H off a surface, as in sputtering and in the ion step of plasma atomic layer etching", "surface": "bare W(110), then modified (added H: 9 in the cell, or 10.6 per nm²)", "kick": "It's given to the H atom, along the outward normal.", "series": "Other records change the material, its ending, the modifier, its coverage, the kicked atoms or the angle.", "method": "Born–Oppenheimer molecular dynamics in plane-wave PAW DFT, with r²SCAN in VASP, a cutoff of 400 eV and no dipole correction. It has a shifted 2×2 mesh, Gaussian smearing of 0.2 eV, whose free energy it follows, and the PAW files H and W.", "search": "The kicked atoms are given one common velocity, and the rest start still, at 0 K. Velocity Verlet moves them on VASP's forces, with no thermostat and a time step that keeps each move under about 0.1 Å. As bonds stretch, the electrons are solved again from spin-polarised starts, and a lower state is taken. A trial near the threshold then goes back to about where that state became the lower. The energy that it still gains is added to the outward motion of the kicked atoms and their ligands. A trial ends once the leading atom has turned back, or has come clear, with whatever it carries, by 2.5 Å more than the covalent radii's sum and at least 4 Å, or by 0.8 Å less once it's over the whole slab and pulled by under 0.2 eV/Å. One that does neither in 1.6 ps or 700 steps, or that nears the slab's next image, counts as not leaving. One that is clear counts as leaving if it has energy to spare. That is its kinetic energy along the normal, less the binding that remains and the numerical drift of the total energy, of which a hot molecule, or one with atoms that weren't kicked, is charged only its rise's share. The binding comes from the slab and the fragment calculated apart, each neutral and as it stands. Kicks are tried until one that takes it off and one that doesn't lie within 6%. That assumes that a stronger kick never does less, which can fail where the atom runs into others or can take them with it. Where that seemed likely, a weaker kick was tried too.", "limits": "This is one site and one direction, and counts only the first flight. What leaves is taken to be neutral, and the electrons stay in their lowest state that was found. Their total spin is free to change, which a real flight may be too quick for, and would then cost more. There are no vibrations, which would spread the threshold, and no spin–orbit coupling, which would lower it for a heavy open-shell atom. It isn't the ion energy at which sputtering begins, since an ion passes on only part of its energy, and that has to be turned outwards.", "check_against_measurements": "Three thresholds in r²SCAN were checked against electron-beam damage. A threshold's largest part is the energy to free an atom, which was checked by 24 elements' cohesive energies, without zero-point or spin–orbit terms. In r²SCAN those are a mean of 0.36 eV (6%) off, and the differences between elements 0.51 eV (25%), of which 94% have the right sign. The three thresholds meet the marks that were set beforehand, but those differences miss theirs, of 20%, so a comparison between elemental solids is rough. Its bonds to other elements weren't checked.", "slab": "W₆₀H₉, over 85 Å². The slab was cut from the bulk crystal, with 5 atomic layers. The lowest 2 are held at the bulk's places. The modified layer is the lowest, in r²SCAN+rVV10 in our DFT code, of those that learned potentials proposed after 10,841 trial structures. A plasma leaves a layer that is less ordered, and often thicker. Its lattice is r²SCAN+rVV10's, from our DFT code. Its free atoms were relaxed in r²SCAN in VASP, to a largest force of 0.04 eV/Å.", "threshold_in_r²SCAN": {"eV": 3.36, "between_eV": [3.274, 3.454], "found": "as the middle of those two kicks, to within 2.7%", "the_H_leaves_just_above_it_as": "H", "ratio_to_the_frozen_removal_energy": 1.04}, "the_kicked_atoms": {"about": "In r²SCAN, before the kick. Bonds are judged by distance, up to 1.25 times the covalent radii's sum, but none is counted between a compound's cations, and only one for an H on a non-metal. Bader's charges scatter by about 0.1 e between like atoms.", "kicked_mass_Da": 1.0, "depth_of_the_H_under_the_highest_atom_Å": 0.0, "bonds_to_the_rest_Å": {"H–W": [1.89, 2.04, 2.08]}, "Bader_charges_e": {"the_kicked_H": -0.42, "mean_of_the_atoms_that_hold_it": {"W": 0.28}}}, "frozen_removal_energy": {"about": "The energy to take the kicked atoms far away with every atom frozen, theirs and the slab's, as single points on the r²SCAN structure. The slab and the free atoms are each neutral, and each the lowest that a few starting spins led to. The other methods start from r²SCAN's electronic states, and only rVV10 has long-range dispersion. Nothing relaxes, so it's more than a desorption energy.", "eV": {"r²SCAN": 3.24, "r²SCAN+rVV10": 3.28, "PBEsol": 3.33, "RPBE": 2.98}, "the_methods": "agree that it costs energy", "spread_eV": 0.36, "spread_%_of_r²SCAN's": 11.0, "moments_in_r²SCAN_μB": {"free H": 1, "the slab that is left": 0.0}}, "trials_in_r²SCAN": [{"kick_eV": 3.274, "outcome": "the H turned back", "after_fs": 43, "steps_calculated": 46, "highest_rise_Å": 2.54, "gained_by_changes_of_spin_state_eV": 0.01, "drift_of_the_total_energy_%_of_the_kick": -0.4}, {"kick_eV": 3.454, "outcome": "H leaves", "after_fs": 21, "steps_calculated": 36, "highest_rise_Å": 2.65, "kinetic_energy_along_the_normal_eV": 0.17, "binding_that_remains_eV": 0.09, "spare_eV": 0.09, "gained_by_changes_of_spin_state_eV": 0.01, "drift_of_the_total_energy_%_of_the_kick": -0.3}, {"kick_eV": 4.839, "outcome": "H leaves", "after_fs": 12, "steps_calculated": 34, "highest_rise_Å": 2.65, "kinetic_energy_along_the_normal_eV": 1.61, "binding_that_remains_eV": 0.09, "spare_eV": 1.53, "gained_by_changes_of_spin_state_eV": 0.02, "drift_of_the_total_energy_%_of_the_kick": -0.2}], "the_slowest_flight_that_left": {"about": "In r²SCAN, after the kick of 3.454 eV. The rise, the kinetic energy and the pull are along the normal, for the centre of mass of the kicked atoms with any ligands that hung on them, less any that have broken away. Their moment is that within the PAW spheres, which hold only part of it.", "columns": ["fs", "rise_Å", "kinetic_energy_eV", "the_cell's_potential_energy_eV", "pull_back_eV_per_Å", "moment_μB"], "rows": [[2.15, 0.54, 2.89, 0.56, 1.82, 0.0], [4.65, 1.06, 1.82, 1.61, 2.08, 0.0], [7.95, 1.58, 0.84, 2.54, 1.7, 0.0], [12.65, 2.06, 0.39, 2.95, 0.59, 0.32], [18.82, 2.51, 0.2, 3.12, 0.26, 0.35]], "hardest_pull_eV_per_Å": 2.11, "at_a_rise_of_Å": 0.98, "as_H_comes_clear": {"angle_from_the_normal_deg": 39, "kinetic_energy_of_its_sideways_motion_eV": 0.11, "kinetic_energy_of_the_slab_eV": 0.01, "largest_move_of_an_atom_of_the_slab_Å": 0.04}}, "least_energy_of_a_particle_that_could_give_the_kick": {"about": "By the kinematics of one elastic head-on collision, from the r²SCAN threshold. They hold only for one direct hit from behind the atom, as by an electron that has crossed a thin foil, and aren't thresholds for a plasma's ions.", "an_ion_eV": {"He": 5.23, "Ne": 18.6, "Ar": 35.0, "Kr": 71.6, "Xe": 111.0}, "an_electron_keV": 1.54}, "tests_of_the_method": {"The frozen removal energy in r²SCAN on a shifted 4×4 mesh": {"eV": 3.2, "difference_eV": -0.04, "difference_%": -1.4}, "The frozen removal energy in r²SCAN with harder or semicore PAW files at 600 eV": {"eV": 3.23, "difference_eV": -0.01, "difference_%": -0.3}}, "structure": {"about": "In Å, with atoms counted from 0.", "cell": [[10.485, 0.0, 0.0], [-3.813, 8.088, 0.0], [0.0, 0.0, 24.0]], "symbols": ["W", "W", "W", "W", "W", "W", "W", "W", "W", "W", "W", "W", "W", "W", "W", "W", "W", "W", "W", "W", "W", "W", "W", "W", "W", "W", "W", "W", "W", "W", "W", "W", "W", "W", "W", "W", "H", "H", "H", "W", "W", "W", "W", "W", "W", "W", "W", "W", "W", "W", "W", "H", "H", "H", "W", "W", "W", "W", "W", "W", "W", "W", "W", "W", "W", "W", "H", "H", "H"], "positions": [[-0.477, 4.718, 2.0], [0.0, 7.414, 2.0], [1.43, 0.674, 2.0], [1.906, 3.37, 2.0], [2.383, 6.066, 2.0], [4.289, 2.022, 2.0], [4.766, 4.718, 2.0], [5.242, 7.414, 2.0], [6.672, 0.674, 2.0], [7.149, 3.37, 2.0], [-2.86, 6.066, 2.0], [-0.953, 2.022, 2.0], [0.953, 5.392, 4.235], [5.242, 0.0, 4.235], [2.86, 1.348, 4.235], [3.336, 4.044, 4.235], [3.813, 6.74, 4.235], [5.719, 2.696, 4.235], [6.196, 5.392, 4.235], [0.0, 0.0, 4.235], [8.102, 1.348, 4.235], [-1.906, 4.044, 4.235], [-1.43, 6.74, 4.235], [0.477, 2.696, 4.235], [2.384, 6.065, 6.472], [6.673, 0.674, 6.468], [4.29, 2.021, 6.471], [4.768, 4.717, 6.475], [3.808, 6.743, 8.708], [8.106, 1.337, 8.701], [5.724, 2.675, 8.704], [6.203, 5.38, 8.701], [5.287, 7.392, 10.879], [-0.914, 1.956, 10.843], [7.159, 3.333, 10.876], [-2.836, 6.036, 10.926], [7.791, 1.911, 11.979], [-2.189, 4.62, 11.988], [5.94, 5.975, 11.974], [7.15, 3.369, 6.472], [11.439, -2.022, 6.468], [9.056, -0.675, 6.471], [9.534, 2.021, 6.475], [8.574, 4.047, 8.708], [12.872, -1.359, 8.701], [10.49, -0.021, 8.703], [10.969, 2.684, 8.701], [10.053, 4.696, 10.879], [3.852, -0.74, 10.843], [11.925, 0.637, 10.876], [1.93, 3.34, 10.926], [12.557, -0.785, 11.979], [2.577, 1.924, 11.988], [10.706, 3.279, 11.974], [8.103, 8.761, 6.472], [12.393, 3.37, 6.468], [10.009, 4.717, 6.471], [10.487, 7.413, 6.475], [9.527, 9.439, 8.708], [13.825, 4.033, 8.701], [11.443, 5.371, 8.704], [11.922, 8.076, 8.701], [11.006, 10.088, 10.879], [4.806, 4.652, 10.843], [12.878, 6.029, 10.876], [2.883, 8.732, 10.926], [13.51, 4.607, 11.979], [3.53, 7.316, 11.988], [11.659, 8.671, 11.974]], "held_atoms": [0, 1, 2, 3, 4, 5, 6, 7, 8, 9, 10, 11, 12, 13, 14, 15, 16, 17, 18, 19, 20, 21, 22, 23], "kicked_atoms": [37], "direction_of_the_kick": [0, 0, 1], "moves_of_over_0.2_Å_by_the_end_of_the_trial_at_3.454_eV": {"H 37": [-0.33, 0.66, 2.65]}}, "run_times": ["r²SCAN relaxation in VASP (69 atoms): 866 s on 32 vCPUs (AMD EPYC).", "single point in VASP (r²SCAN), 8 runs (68 to 69 atoms): 246 to 1,834 s each on 32 vCPUs (AMD EPYC, Intel Xeon).", "single points of a free atom or molecule in VASP, in several spin states (r²SCAN), 2 runs (1 atoms): 19 to 30 s each on 16 vCPUs (AMD EPYC, Intel Xeon).", "a leg of a r²SCAN trajectory in VASP, 3 runs (69 atoms): 3,026 to 3,859 s each on 32 vCPUs (AMD EPYC, Intel Xeon).", "single points in VASP (r²SCAN, r²SCAN+rVV10, PBEsol, RPBE), 2 runs (68 to 69 atoms): 204 to 296 s each on 32 vCPUs (AMD EPYC).", "single points of a free atom or molecule in VASP, in several spin states (r²SCAN, r²SCAN+rVV10, PBEsol, RPBE) (1 atoms): 44 s on 16 vCPUs (Intel Xeon).", "r²SCAN single point in VASP, with Bader's charges by critic2 (69 atoms): 237 s on 32 vCPUs (AMD EPYC)."]}